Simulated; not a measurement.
{"formula": "Cs4PbSn3Cl12", "space_group": "Im-3m", "property": "Mössbauer parameters", "of": {"nucleus": "119Sn"}, "method": {"name": "r²SCAN+rVV10", "program": "dft", "known_error": "In our tests its isomer shifts missed 27 measured ones by 0.12 mm/s on average, and its splittings were typically a quarter off, and too large for tin(II)."}, "notes": ["The parameters are for atoms at rest. Velocities are for the γ ray of 23.87 keV. The splitting has the sign of eQVzz, for the excited level's tabulated quadrupole moment Q of −132 mb (Stone, IAEA, INDC(NDS)-0833, 2021).", "The isomer shift is against CaSnO₃ or SnO₂, from the density at the nucleus by a straight line that is fitted to the measured shifts of 27 sites. How well it ranks similar crystals hasn't been tested.", "Spin–orbit coupling is left out, which can move the gradients at and beside Pb and Sn. In our tests it moved some heavy elements' by next to nothing, and Bi's in Bi₂Se₃ by over half.", "The remaining notes are on the crystal's structure and ground state.", "Without spin–orbit coupling, the gap in r²SCAN+rVV10 of a compound of Pb, Bi or Po can be far wider than the real one, as it is in PbTe and Bi₂Te₃.", "With spin–orbit coupling a gap in r²SCAN+rVV10 is usually too narrow, so it needn't be nearer the real one than the gap without."], "values": {"sites": {"Sn": {"isomer_shift_mm_per_s": 4.21, "quadrupole_splitting_mm_per_s": -0.01, "Vzz_1e21_V_per_m2": 0.094, "asymmetry": 0, "Vzz_axis": "along ⟨100⟩ (towards a neighbouring Cl)"}}}, "structure": {"cell": {"a": 11.097}, "sites": [["Cs", "8c", 0.25, 0.25, 0.25], ["Pb", "2a", 0, 0, 0], ["Sn", "6b", 0, 0.5, 0.5], ["Cl", "12d", 0.25, 0, 0.5], ["Cl", "12e", 0.2529, 0, 0]], "relaxed_in": "r²SCAN+rVV10", "starting_structure": "a calculated one from the Alexandria database"}, "ground_state": {"method": "r²SCAN+rVV10", "program": "dft", "energy_above_hull_meV_per_atom": 28, "magnetic_order": "none"}, "notes_on_the_results": {"notes": ["By Löwdin's projections, Sn's valence shell holds 1.90 s and 1.40 p electrons, of which the p orbital along the axis of Vzz holds 0.46 electrons, and the two across it 0.47 each on average. These counts move charge from anions to cations, so they compare only between sites with like neighbours, and to about 0.03 electron. In our tests an imbalance of under 0.2 electron followed the gradient poorly. In a few test crystals an s electron was worth about +3.6 mm/s of shift, and a p electron −0.4."]}, "run_times": {"this_property": ["r²SCAN+rVV10 single point with electric field gradients (20 atoms, 4×4×4 k-mesh): 40 s on 4 vCPUs (Intel Xeon).", "r²SCAN+rVV10 single point (20 atoms, 4×4×4 k-mesh): 80 s on 4 vCPUs (Intel Xeon).", "Together these used 8.0 vCPU-minutes."]}}